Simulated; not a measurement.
{"property": "binding energies and charge levels of a defect pair", "host": "wurtzite GaN", "formula": "GaN", "space_group": "P6_3mc", "defect": "Mg on a site of Ga next to a vacancy of N", "symbol": "Mg_Ga–v_N", "method": "The defects' values and the gaps are calculated by DFT, and not measured. The main ones are the hybrid HSE06's, with r²SCAN's beside them where those were obtained. The program is the DFT code, a plane-wave PAW code, at 420 eV, with one mean-value k-point in each supercell. In every functional the cell is held at r²SCAN's lattice, and the host's sites and the distances between them are r²SCAN's. At each charge r²SCAN relaxed many starts in the small cell (sites, bonds made or broken, spins and random moves), and the best of those in the main cell. HSE06 then relaxed the best few at the charges that might be stable, with further starts where a carrier might settle on one atom. Charged cells have Kumagai and Oba's correction (Phys. Rev. B 89, 195205), by our own code, with the static permittivity. Band edges are the perfect crystal's in the same functional, a hybrid's from a coarse mesh plus r²SCAN's change to a fine one, and they aren't shifted to the measured gap. As a check of the size, r²SCAN's lowest structures were relaxed again in the large cell. There is no spin–orbit coupling, dispersion term or vibrational energy. Each run's spin is collinear and fixed. Open shells with no net spin were tried only on dangling bonds in a covalent crystal, or where some moments had turned over by themselves. Holes on separate anions were mostly tried only with parallel spins, so their net spin is undecided.", "known_error": "Against 60 measured levels of pairs, most of them in Si and none a deep one in an oxide, this method's HSE06 missed by 0.09 eV on average and by at most 0.42, so close levels or spins may be in the wrong order, and 14 of the 60 came out metastable or at or beyond a band's edge. Against 18 measured binding energies HSE06 missed by 0.21 eV on average and by at most 0.74, nearly always binding too strongly. Other functionals' values weren't checked against measurements. Levels in wide-gap oxides and nitrides are probably less sure, since they move with the share of exact exchange. The large cell moved about 95% of r²SCAN's levels and bindings by 0.09 eV or less, though it tends to move a layered host's further. Searching 61 defects again, with three times the random moves, found a lower state in HSE06 for 5 of them, by 0.2 to 0.5 eV, and at 7 of 183 stable charges.", "definitions": "The two parts are nearest neighbours of their kinds of site, and an interstitial lies beside its partner or on an atom beside it. A binding energy is the separate parts' energy less the pair's, so it's positive where they attract. At a fixed charge the parts share it in the cheapest way that their counted states allow, which may leave a hole (h⁺) or an electron (e⁻) to the crystal. At a given Fermi level each has its own stable charge, and electrons come and go at that level. A neutral defect is the lowest of its neutral state and its charged ones with their carriers given to the crystal, at the band's edge or self-trapped. Each charge has the lowest sites, shape and spin that were found for it, so a level may join states on unlike sites. Levels are thermodynamic. Stable charges, structures and unlabelled values are HSE06's. A level at or just beyond an edge is of a localised state, and may lie inside the real gap, above all where HSE06's is too narrow. Another functional's values are for the same charges, from its own valence band, and may lie outside its own gap. They're left out where no such state was obtained in it, or its lowest isn't counted. A state isn't counted if a carrier has over 30% of its weight spread on the far half of the atoms, so shallow, hydrogen-like levels are missing, and such a donor or acceptor shows as charged across the gap. Nor is one in which the host breaks down at an extreme charge, by joining its anions with more holes than the parts bring or by further atoms leaving their sites, though most that have a milder charge's shape do count, as do most pairs with v_O at +2. Such states weren't searched in full. A state's energy is its cell's less the perfect cell's, with its electrons exchanged at the valence band's top and no reservoir for its atoms. Its nearest atoms are in Å from its middle. An atom's moment is the spin in its share of the cell, which can be a neighbour's dangling bond's. A small v is a vacancy.", "notes_with_values_in_HSE06_unless_they_name_another_method": [], "band_gap_eV": {"HSE06": 3.2, "r2SCAN": 2.35}, "binding_energies": {"at_fixed_charge": [{"reaction": "Mg_Ga(-1) + v_N(+3) → Mg_Ga–v_N(+2)", "binding_eV": {"HSE06": 1.58, "r2SCAN": 1.54, "r2SCAN_in_the_large_cell": 1.5}}, {"reaction": "Mg_Ga(-1) + v_N(+1) → Mg_Ga–v_N(0)", "binding_eV": {"HSE06": 0.85, "r2SCAN": 0.83, "r2SCAN_in_the_large_cell": 0.84}}], "by_fermi_level_in_HSE06": [{"fermi_level": "the valence band's top", "reaction": "Mg_Ga(0) + v_N(+3) + e⁻ → Mg_Ga–v_N(+2)", "binding_eV": {"HSE06": 1.45}}, {"fermi_level": "mid-gap", "reaction": "Mg_Ga(-1) + v_N(+1) → Mg_Ga–v_N(0)", "binding_eV": {"HSE06": 0.85}}, {"fermi_level": "the conduction band's bottom", "reaction": "Mg_Ga(-1) + v_N(0) → Mg_Ga–v_N(0) + e⁻", "binding_eV": {"HSE06": 0.74}}], "between_neutral_defects_in_HSE06": {"binding_eV": {"HSE06": 3.81}, "with_their_carriers_in_the_crystal": []}, "further_apart_in_r2SCAN": {"charge": 2, "about": "Some pairings beyond nearest neighbours, on the nearest pair's kinds of site, each relaxed once at its spin, with no search. A negative energy means that it's bound more strongly.", "pairings": [{"sites_apart_Å": 3.23, "energy_above_the_nearest_pair_eV": {"r2SCAN": 0.16}}, {"sites_apart_Å": 3.73, "energy_above_the_nearest_pair_eV": {"r2SCAN": 0.38}}, {"sites_apart_Å": 3.74, "energy_above_the_nearest_pair_eV": {"r2SCAN": 0.42}}, {"sites_apart_Å": 4.54, "energy_above_the_nearest_pair_eV": {"r2SCAN": 0.44}}]}}, "stable_charges_in_HSE06": [2, 0], "charge_transition_levels": [{"transition": "(+2/0)", "above_valence_band_eV": {"HSE06": 0.79, "r2SCAN": 0.22, "r2SCAN_in_the_large_cell": 0.21}, "below_conduction_band_in_HSE06_eV": 2.41}], "levels_of_metastable_charges_between": [{"transition": "(+2/+1)", "above_valence_band_eV": {"HSE06": 0.81, "r2SCAN": 0.2, "r2SCAN_in_the_large_cell": 0.2}, "below_conduction_band_in_HSE06_eV": 2.38}, {"transition": "(+1/0)", "above_valence_band_eV": {"HSE06": 0.77, "r2SCAN": 0.23, "r2SCAN_in_the_large_cell": 0.21}, "below_conduction_band_in_HSE06_eV": 2.43}], "parts_alone": {"Mg_Ga": {"stable_charges_in_HSE06": [0, -1], "charge_transition_levels": [{"transition": "(0/-1)", "above_valence_band_eV": {"HSE06": 0.13}, "below_conduction_band_in_HSE06_eV": 3.07}]}, "v_N": {"stable_charges_in_HSE06": [3, 1, 0], "charge_transition_levels": [{"transition": "(+3/+1)", "above_valence_band_eV": {"HSE06": 0.43, "r2SCAN": -0.14, "r2SCAN_in_the_large_cell": -0.13}, "below_conduction_band_in_HSE06_eV": 2.77}, {"transition": "(+1/0)", "above_valence_band_eV": {"HSE06": 3.09, "r2SCAN": 2.42, "r2SCAN_in_the_large_cell": 2.42}, "below_conduction_band_in_HSE06_eV": 0.11}], "levels_of_metastable_charges_between": [{"transition": "(+3/+2)", "above_valence_band_eV": {"HSE06": 0.47, "r2SCAN": -0.13, "r2SCAN_in_the_large_cell": -0.11}, "below_conduction_band_in_HSE06_eV": 2.73}, {"transition": "(+2/+1)", "above_valence_band_eV": {"HSE06": 0.38, "r2SCAN": -0.15, "r2SCAN_in_the_large_cell": -0.14}, "below_conduction_band_in_HSE06_eV": 2.81}], "levels_at_or_just_beyond_an_edge_in_HSE06": [{"transition": "(0/-1)", "above_valence_band_eV": {"HSE06": 3.19, "r2SCAN": 2.61, "r2SCAN_in_the_large_cell": 2.61}, "below_conduction_band_in_HSE06_eV": 0.01}]}}, "states": [{"method": "HSE06", "charge": 2, "stable_for_fermi_levels_eV": [0.0, 0.79], "net_spin_μB": 0, "structure": "One Mg lies 0.30 Å from a 4-fold site of Ga, with 3 N at 1.96 to 1.98 Å. A 4-fold site of N is empty, 2.25 Å from the Mg.", "energy_eV": {"HSE06": 2243.939}, "of_which_Kumagai_Oba_correction_eV": 0.464, "nearest_atoms": ["Mg -0.92 0.53 0.36", "N -2.34 -0.59 -0.40", "N -0.65 2.33 -0.40", "N -0.66 0.38 2.31", "Ga 0.91 -2.77 0.42", "Ga 2.86 0.59 0.42", "Ga 0.91 -0.53 -2.83"], "next_state_found": {"method": "HSE06", "higher_by_eV": {"HSE06": 0.03}, "net_spin_μB": 0, "structure": "One Mg lies 0.45 Å from a 4-fold site of Ga, with 3 N at 1.96 Å. A 4-fold site of N is empty, 2.41 Å from the Mg."}}, {"method": "HSE06", "charge": 1, "stable_for_fermi_levels_eV": null, "net_spin_μB": 1, "structure": "One Mg lies on a 4-fold site of Ga, with 3 N at 1.99 to 2.00 Å. A 4-fold site of N is empty, 2.06 Å from the Mg. Its largest moments, in μB, are 0.18 on Ga, 0.18 on Ga, 0.14 on Ga and 0.12 on Mg.", "energy_eV": {"HSE06": 2244.752}, "of_which_Kumagai_Oba_correction_eV": 0.078}, {"method": "HSE06", "charge": 0, "stable_for_fermi_levels_eV": [0.79, 3.2], "net_spin_μB": 0, "structure": "One Mg lies on a 4-fold site of Ga, with 3 N at 2.00 Å. A 4-fold site of N is empty, 2.05 Å from the Mg.", "energy_eV": {"HSE06": 2245.521}, "of_which_Kumagai_Oba_correction_eV": 0, "nearest_atoms": ["Mg 0.00 0.00 -1.03", "Ga -1.57 -0.91 1.68", "Ga 1.57 -0.91 1.68", "Ga 0.00 1.81 1.68", "N 1.67 -0.96 -1.58", "N -1.67 -0.96 -1.58", "N 0.00 1.92 -1.58"]}, {"method": "HSE06", "charge": -1, "stable_for_fermi_levels_eV": null, "net_spin_μB": 1, "structure": "One Mg lies on a 4-fold site of Ga, with 3 N at 2.02 Å. A 4-fold site of N is empty, 1.95 Å from the Mg. Its largest moments, in μB, are 0.30 on Ga and 0.13 on Ga.", "energy_eV": {"HSE06": 2249.034}, "of_which_Kumagai_Oba_correction_eV": 0.233}], "search": {"charges_tried": [-2, -1, 0, 1, 2, 3, 4], "r2SCAN_relaxations_in_the_small_cell": 301, "r2SCAN_relaxations_in_the_main_cell": 24, "HSE06_relaxations": 6}, "host_crystal": {"lattice": "relaxed in r²SCAN", "primitive_cell_Å": ["3.1830 0.0000 0.0000", "-1.5915 2.7566 0.0000", "0.0000 0.0000 5.1833"], "atoms_Å": ["Ga 0.0000 1.8377 0.0001", "Ga 1.5915 0.9189 2.5917", "N 0.0000 1.8377 1.9530", "N 1.5915 0.9189 4.5447"], "static_permittivity_in_r2SCAN_xx_yy_zz": [9.6, 9.6, 10.6], "supercells": {"small": {"atoms": 72, "nearest_image_Å": 9.9}, "main": {"atoms": 156, "nearest_image_Å": 12.6, "matrix": [[3, -1, 1], [-2, -3, 2], [1, -2, -2]], "k_point": [0.23, 0.27, 0.25]}, "large": {"atoms": 312, "nearest_image_Å": 16.4}}}, "run_times": ["search of many r²SCAN relaxations, four at a time, in the small cell, 12 runs (71 to 72 atoms): 620 to 1,051 s each on 16 vCPUs (AMD EPYC).", "r²SCAN relaxation, in the main cell, 30 runs: 49 to 273 s each on 8 vCPUs (AMD EPYC).", "HSE06 band edges, in the primitive cell (4 atoms): 11 s on 32 vCPUs (AMD EPYC).", "r²SCAN band edges, in the primitive cell, 2 runs (4 atoms): 6 to 9 s each on 32 vCPUs (AMD EPYC).", "HSE06 relaxation, in the main cell, 7 runs: 6 to 11 s each on one H100.", "r²SCAN relaxation, in the large cell: 58 s on 32 vCPUs (AMD EPYC).", "r²SCAN relaxation, in the large cell, 3 runs: 6 to 8 s each on one H100."]}